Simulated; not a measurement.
{"material": "amorphous Si₆₃B₃₀P₇ oxide", "family": "silicate glasses and oxynitrides", "design": {"base": "Si", "second": "B", "second_percent": 30, "third": "P", "third_percent": 7, "fourth": null, "fourth_percent": 0, "nitrogen": 0}, "nominal_atomic_percent": {"B": 10.4, "O": 65.34, "P": 2.43, "Si": 21.84}, "method": "One cell of this glass, which learned potentials quenched from the melt and DFT then relaxed. One cell's values scatter about the glass's. Springs kept the hot anions from pairing. So fast a quench leaves more disorder than a real glass has, and the composition may really crystallise or unmix. VASP then calculated the cells in r²SCAN+rVV10 at one k-point, without spin. A cell counts as relaxed if no force is over 0.15 eV/Å. A learned potential proposes how the ions follow a strain or a field, and directions in which it slides are pinned. That can leave one cell's modulus a fifth too high. The moduli are Voigt's averages, an upper bound. Neighbours are counted within 1.32 times the cation's usual distance to its three nearest anions, and their means are over the cations. The mean bond length averages each kind of bond's median. The formation energy is from the elements' crystals and molecules, whose runs had their own cutoff and k-meshes, with no correction. The electrons' responses are plain r²SCAN's. The spectrum is of independent electrons on a finer mesh, with the empty bands raised by HSE06's shift. Tauc's line is fitted where α is 30,000 to 200,000 per cm, and no gap is given where it ends well below the cells' lowest transitions. The index is at 633 nm, from ε∞ in a finite field, with that spectrum's dispersion.", "check_against_measurements": {"summary": "Against measurements on dense films and bulk glasses of oxides and oxynitrides, this method's mean error, and its root-mean-square error in a change, were: density 1% low and 5% (45 cases); Young's modulus 18% low and 21% (29 cases); index 1% high and 3% (34 cases); dielectric constant κ 3% low and 37% (76 cases); Tauc gap 13% low and 23% (31 cases, and 1 with no value). Over amorphous materials of all sorts, they were 1% high and 2% for 50 bond lengths, and 1% high and 13% for 53 coordination numbers. No formation energy or thermal conductivity was compared.", "properties": {"density": {"bar": "met", "least_change_taken_as_resolved": "12%"}, "Young's modulus": {"bar": "missed, with an error in a change of 21% (23% among films), against a bar of 11% and 64% for predicting no change", "least_change_taken_as_resolved": "26%"}, "refractive index": {"bar": "missed, with an error in a change of 4.1% among films, against a bar of 3.5% and 19% for predicting no change", "least_change_taken_as_resolved": "7%"}, "dielectric constant κ": {"bar": "missed, with an error in a change of 37% (45% among films), against a bar of 15% and 90% for predicting no change", "least_change_taken_as_resolved": "57%"}, "Tauc gap": {"bar": "missed, with an error in a change of 23%, against a bar of 9% and 39% for predicting no change", "least_change_taken_as_resolved": "26%"}, "mean bond length": {"bar": "missed, with an error in a change of 2.7% among films, against a bar of 2% and 22% for predicting no change", "least_change_taken_as_resolved": "4%"}, "mean coordination number": {"bar": "missed, with an error in a change of 13% (15% among films), against a bar of 10% and 69% for predicting no change", "least_change_taken_as_resolved": "17%"}}}, "atoms_in_the_cell": {"B": 11, "O": 68, "P": 3, "Si": 22}, "density_g_per_cm3": 2.179, "youngs_modulus_gpa": 53.118, "mean_coordination": 3.694, "mean_bond_length_angstrom": 1.552, "formation_energy_ev_per_atom": -2.79, "bulk_modulus_gpa": 30.87, "shear_modulus_gpa": 21.891, "failures": [], "structure_from_the_learned_potential": {"cubic_cell_side_angstrom": 11.329, "positions_angstrom": {"B": [[6.72, 5.493, 7.869], [4.555, 0.869, 7.819], [9.077, 6.792, 4.365], [9.683, 9.466, 8.888], [5.813, 3.645, 4.53], [8.113, 4.338, 4.206], [3.192, 8.533, 6.068], [4.896, 10.53, 5.98], [0.175, 5.13, 5.806], [1.032, 3.578, 1.31], [0.19, 10.455, 1.378]], "O": [[4.273, 8.065, 0.142], [5.955, 10.144, 5.222], [1.939, 8.416, 5.479], [6.913, 4.338, 4.896], [4.547, 2.204, 8.092], [0.954, 7.534, 7.673], [1.734, 0.127, 9.465], [5.659, 3.131, 3.27], [4.19, 1.187, 2.154], [7.817, 7.101, 10.268], [2.815, 9.176, 9.659], [3.212, 6.598, 2.035], [11.245, 2.248, 6.687], [3.988, 3.612, 1.214], [0.844, 1.466, 4.33], [3.735, 7.455, 6.664], [0.342, 2.909, 2.276], [7.98, 2.052, 10.351], [4.946, 0.438, 6.584], [10.867, 9.614, 2.228], [0.727, 0.296, 1.863], [9.059, 9.404, 10.106], [11.122, 4.835, 7.083], [9.594, 7.757, 0.82], [0.348, 6.443, 5.409], [10.933, 1.111, 10.335], [0.322, 10.141, 0.046], [7.55, 0.701, 4.161], [4.696, 3.959, 10.039], [5.669, 7.729, 2.335], [9.68, 7.576, 3.43], [9.445, 3.177, 8.421], [0.674, 3.186, 9.004], [10.213, 3.413, 10.94], [4.243, 11.266, 8.771], [1.316, 4.885, 1.425], [10.92, 8.764, 5.854], [1.917, 7.002, 11.125], [0.591, 7.255, 2.061], [3.736, 6.812, 9.225], [5.315, 10.267, 1.836], [2.391, 2.904, 5.92], [8.035, 5.895, 8.062], [3.101, 3.123, 3.612], [7.885, 1.506, 1.663], [8.552, 3.176, 3.651], [5.336, 5.751, 0.629], [3.559, 11.068, 0.01], [8.743, 7.334, 5.584], [8.128, 4.699, 10.188], [9.123, 8.855, 7.799], [4.775, 3.512, 5.438], [8.601, 10.003, 5.501], [7.281, 9.012, 0.639], [10.104, 6.226, 9.515], [7.435, 9.538, 3.199], [0.336, 4.114, 4.891], [10.813, 10.231, 8.81], [6.364, 4.18, 8.029], [5.882, 0.879, 0.1], [9.929, 1.053, 3.133], [1.39, 2.879, 0.171], [5.832, 6.48, 7.639], [6.475, 3.413, 0.609], [3.77, 9.765, 6.044], [8.853, 5.465, 4.085], [3.844, 4.798, 7.693], [2.978, 5.26, 5.005]], "P": [[0.73, 7.75, 6.247], [8.661, 6.02, 9.496], [3.282, 3.837, 5.024]], "Si": [[10.513, 8.025, 2.125], [5.131, 4.214, 0.229], [7.388, 10.454, 4.538], [4.205, 6.394, 7.757], [4.614, 7.017, 1.332], [8.474, 8.326, 11.143], [4.248, 2.738, 2.531], [8.438, 1.636, 3.171], [0.827, 2.639, 5.418], [4.735, 0.173, 1.006], [8.93, 3.297, 9.96], [7.069, 1.939, 0.353], [1.747, 6.426, 1.317], [6.433, 9.128, 2.005], [3.134, 10.746, 9.813], [3.127, 7.762, 10.351], [0.14, 1.418, 2.868], [0.27, 11.014, 9.995], [4.833, 3.737, 8.439], [0.214, 2.611, 10.445], [9.32, 8.738, 6.197], [10.934, 3.392, 7.808]]}}, "structure_relaxed_by_dft": {"cubic_cell_side_angstrom": 11.347, "positions_angstrom": {"B": [[6.715, 5.492, 7.89], [4.543, 0.872, 7.827], [9.104, 6.8, 4.373], [9.695, 9.476, 8.908], [5.819, 3.661, 4.532], [8.133, 4.348, 4.208], [3.187, 8.534, 6.079], [4.89, 10.554, 5.976], [0.178, 5.139, 5.816], [1.055, 3.577, 1.31], [0.207, 10.466, 1.384]], "O": [[4.284, 8.077, 0.136], [5.966, 10.188, 5.229], [1.93, 8.422, 5.483], [6.923, 4.356, 4.889], [4.536, 2.207, 8.111], [0.973, 7.542, 7.67], [1.736, 0.122, 9.471], [5.661, 3.131, 3.278], [4.183, 1.192, 2.15], [7.825, 7.103, 10.291], [2.82, 9.191, 9.68], [3.221, 6.615, 2.036], [11.272, 2.253, 6.702], [3.995, 3.623, 1.223], [0.851, 1.471, 4.34], [3.715, 7.454, 6.681], [0.371, 2.907, 2.281], [8.003, 2.066, 10.38], [4.908, 0.445, 6.583], [10.897, 9.615, 2.224], [0.742, 0.286, 1.881], [9.074, 9.404, 10.128], [11.144, 4.841, 7.095], [9.6, 7.761, 0.828], [0.341, 6.456, 5.419], [10.954, 1.115, 10.356], [0.341, 10.164, 0.046], [7.578, 0.706, 4.168], [4.695, 3.967, 10.061], [5.679, 7.75, 2.331], [9.703, 7.588, 3.436], [9.471, 3.189, 8.442], [0.683, 3.186, 9.019], [10.243, 3.424, 10.958], [4.248, 11.285, 8.784], [1.34, 4.886, 1.413], [10.934, 8.766, 5.876], [1.933, 7.009, 11.147], [0.589, 7.252, 2.055], [3.748, 6.819, 9.244], [5.33, 10.294, 1.832], [2.4, 2.919, 5.927], [8.03, 5.906, 8.086], [3.108, 3.137, 3.623], [7.889, 1.517, 1.671], [8.569, 3.181, 3.66], [5.343, 5.76, 0.634], [3.564, 11.09, 0.003], [8.762, 7.347, 5.592], [8.15, 4.71, 10.202], [9.137, 8.869, 7.815], [4.774, 3.54, 5.442], [8.607, 10.014, 5.514], [7.293, 9.025, 0.641], [10.102, 6.251, 9.515], [7.443, 9.563, 3.206], [0.342, 4.119, 4.902], [10.825, 10.247, 8.836], [6.363, 4.175, 8.053], [5.887, 0.896, 0.105], [9.954, 1.07, 3.121], [1.404, 2.872, 0.167], [5.823, 6.472, 7.638], [6.483, 3.427, 0.608], [3.789, 9.753, 6.044], [8.88, 5.473, 4.097], [3.834, 4.797, 7.712], [2.972, 5.27, 5.013]], "P": [[0.727, 7.757, 6.251], [8.665, 6.032, 9.508], [3.284, 3.852, 5.029]], "Si": [[10.53, 8.027, 2.127], [5.134, 4.223, 0.231], [7.401, 10.479, 4.546], [4.195, 6.398, 7.769], [4.625, 7.033, 1.33], [8.484, 8.332, 11.165], [4.25, 2.742, 2.538], [8.459, 1.645, 3.174], [0.834, 2.642, 5.43], [4.736, 0.18, 1.003], [8.954, 3.308, 9.981], [7.08, 1.951, 0.358], [1.756, 6.429, 1.321], [6.446, 9.151, 2.007], [3.139, 10.763, 9.824], [3.135, 7.774, 10.363], [0.153, 1.418, 2.873], [0.273, 11.033, 10.013], [4.827, 3.736, 8.46], [0.225, 2.614, 10.463], [9.33, 8.751, 6.212], [10.961, 3.399, 7.824]]}}, "run_times": ["melt and quench on the learned potential PET-MAD-S 1.6 (with VASP's single points, to correct its pressure), 6 runs (98 to 104 atoms): 5,725 to 6,508 s each on 4 vCPUs (AMD EPYC).", "r²SCAN+rVV10 relaxation in VASP, 6 runs (98 to 104 atoms): 301 to 1,233 s each on 16 vCPUs (AMD EPYC, Intel Xeon).", "r²SCAN response to a field in VASP, 4 runs (98 to 104 atoms): 859 to 1,578 s each on 16 vCPUs (AMD EPYC, Intel Xeon).", "r²SCAN response to a field in VASP (again, by damped steps, as the Born charges had missed their sum rule), 2 runs (98 to 104 atoms): 2,544 to 3,294 s each on 16 vCPUs (AMD EPYC).", "r²SCAN+rVV10 force constants in VASP, 4 runs (98 to 104 atoms): 427 to 766 s each on 16 vCPUs (AMD EPYC, Intel Xeon).", "r²SCAN+rVV10 elastic constants in VASP, 4 runs (98 to 104 atoms): 676 to 951 s each on 16 vCPUs (AMD EPYC, Intel Xeon).", "HSE06 levels in VASP, 4 runs (98 to 104 atoms): 122 to 181 s each on 16 vCPUs (AMD EPYC, Intel Xeon).", "r²SCAN optical spectrum in VASP, 4 runs (98 to 104 atoms): 456 to 613 s each on 16 vCPUs (AMD EPYC, Intel Xeon).", "r²SCAN+rVV10 elastic constants in VASP, with no result, 2 runs: 964 to 983 s each on 16 vCPUs (AMD EPYC, Intel Xeon)."]}